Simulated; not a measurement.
{"formula": "Sr2Pd3AgGa4", "space_group": "P-4m2", "property": "optical response and colour of a metal", "method": {"name": "r²SCAN", "program": "dft", "known_error": "In our tests on 21 metals, its reflectance near 633 nm missed the measured one by 4 percentage points in the median, but by 19 to 28 in copper, TiN and AuAl₂, and in an earlier test by 38 in VN."}, "notes": ["The spectrum is that of independent particles, without local fields or spin–orbit coupling. The free electrons' damping isn't calculated, but taken as 0.1 eV. The transitions between bands are smeared by 0.1 eV, and their lifetimes, which would smooth peaks and dips, are left out.", "A reflectance is a flat surface's at normal incidence, and the colour is that of its mirror reflection in daylight. They and ε are means over polarisations. The film is free-standing and has that mean ε, and the sunlight is AM1.5G. The sphere is far smaller than the wavelength, and a value for a range is a mean over photon energy.", "The lowest plasmon is taken as the first energy at which ε₁ rises through zero with an ε₂ under 2, or under 5 if that zero is sharp. The strongest peak of energy loss can lie far higher. Over 8 eV ε₁ often grazes zero, so the plasmon can be many eV wide, and another zero could have counted. Its energy hasn't been tested against measurement."], "structure": {"cell": {"a": 4.494, "c": 10.088}, "sites": [["Sr", "2g", 0, 0.5, 0.2499], ["Pd", "1a", 0, 0, 0], ["Pd", "2g", 0, 0.5, 0.6232], ["Ag", "1b", 0.5, 0.5, 0], ["Ga", "1c", 0.5, 0.5, 0.5], ["Ga", "1d", 0, 0, 0.5], ["Ga", "2g", 0, 0.5, 0.8734]], "relaxed_in": "r²SCAN", "starting_structure": "a calculated one from the Alexandria database"}, "values": {"unscreened_plasma_energy_of_free_electrons_eV": 4.97, "least_unscreened_plasma_energy_over_polarisations_eV": 3.98, "polarisation_of_plasmon_and_onset": "across c", "lowest_plasmon_eV": 11.23, "interband_onset_eV": null, "reflectance_percent": {"450 nm": 65, "550 nm": 72, "633 nm": 75, "650 nm": 76}, "permittivity_at_633_nm": {"ε1": -14, "ε2": 11}, "interband_ε2": {"0.5 eV": 95, "0.75 eV": 58, "1 eV": 36, "1.25 eV": 25, "1.5 eV": 21, "2 eV": 10, "3 eV": 4.0, "5 eV": 4.4}, "plasmonic_quality_−ε1/ε2_at_633_nm": 1.3, "colour_CIELAB": {"L*": 88, "a*": -2, "b*": 7, "C*": 7}, "sunlight_absorbed_by_an_opaque_piece_percent": 27, "daylight_through_a_10_nm_film_percent": 38, "width_of_hyperbolic_range_eV": 0.0, "absorption_of_a_small_sphere_in_water_um2_per_um3": {"400 to 700 nm": 35, "700 to 1350 nm": 3.7}, "mean_interband_ε2_from_800_to_2500_nm": 43}, "ground_state": {"method": "r²SCAN", "program": "dft", "energy_above_hull_meV_per_atom": 37, "magnetic_order": "none"}, "notes_on_the_results": {"notes": ["The free electrons' plasma energy is 4.97 eV (5.4 across c and 4.0 along c). The plasmon is given for light polarised across c, where the crystal conducts best. That polarisation's ε₁ first rises through zero at 4.22 eV, but with an ε₂ of 4.2 that is too damped to count as a plasmon. With such a loss a zero counts only if its width is under a fifth of its energy, and this one's width is more than that energy. The lowest zero that is sharp, or has little loss, is the plasmon at 11.23 eV.", "Up to 8 eV, the mean ε₂ of the transitions between bands has a local peak of 5.0 at 3.5 eV. For light polarised across c, the ε₂ of the transitions between bands is already over 1 at 0.3 eV, the lowest energy that is looked at, so no onset is given. A clear window, in which it stays under 1 just above the plasmon, is looked for only where the plasmon lies under 5 eV.", "At 633 nm, depending on the polarisation, it reflects 74% across c and 77% along c, a contrast of 3 points.", "Between 0.5 and 5 eV, a small sphere of it in water absorbs with its most prominent peak at 2.92 eV, where its cross-section for each volume is 79 μm² per μm³ and ε is −3.2 + 3.3i for the polarisation that absorbs most. The sphere's plasmon needs ε₁ near −3.5 and a small ε₂.", "From 7.10 eV to 7.65 eV, ε₁ is negative for one polarisation and positive for another, and that is the widest of several such stretches. But to count as hyperbolic it has to be larger in size than ε₂ in both, and no such range is 0.05 eV wide. Within that stretch it comes nearest at 7.39 eV, where ε is −0.12 + 3.6i across c and 0.12 + 3.3i along c."]}, "run_times": {"this_property": ["r²SCAN single point with independent-particle optics (10 atoms, 294 k-points, 147-point k-mesh for the optics, 161 bands, k·p interpolation between the k-points): 1.8 min on 4 vCPUs (AMD EPYC)."]}}